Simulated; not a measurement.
{"formula": "ScWTcOs", "space_group": "F-43m", "property": "Bader charges", "method": {"name": "r²SCAN, with Bader's analysis of the density", "program": "our DFT code", "known_error": "In our tests on over 100 crystals, our DFT code's and VASP's mean charges of an element differed by 0.01 e in the median, and by about 0.3 e at most, in perchlorates, where our DFT code's match a calculation with all the electrons."}, "notes": ["A Bader charge is not an oxidation state: in a salt it's usually smaller, and in an alloy it also counts how the atoms share the space.", "Our own script averages the atoms' charges, and gives any maximum of the density on a bond between two like atoms of a non-metal or metalloid to those atoms.", "Electrons between the atoms, as in an electride, count as an atom's unless the density has a maximum there.", "The values leave out spin–orbit coupling."], "values": {"mean_charges_e": {"Sc": 1.51, "W": 0.55, "Tc": -0.57, "Os": -1.48}, "mean_basin_volumes_Å3": {"Sc": 8.9, "W": 15.4, "Tc": 17.2, "Os": 20.7}}, "structure": {"cell": {"a": 6.289}, "sites": [["Sc", "4a", 0, 0, 0], ["W", "4b", 0.5, 0.5, 0.5], ["Tc", "4c", 0.25, 0.25, 0.25], ["Os", "4d", 0.75, 0.75, 0.75]], "relaxed_in": "r²SCAN", "starting_structure": "a calculated one from the Open Quantum Materials Database"}, "ground_state": {"method": "r²SCAN", "program": "our DFT code", "energy_above_hull_meV_per_atom": 0, "magnetic_order": "none"}, "run_times": {"this_property": ["Our DFT code, r²SCAN single point with Bader charges (4 atoms, 15×15×15 k-mesh): 10 s on 4 vCPUs (AMD EPYC)."]}}